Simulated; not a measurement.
{"formula": "TbNiGe3", "space_group": "Cmmm", "property": "orbital make-up of the electronic states", "method": {"name": "r²SCAN, with Löwdin's projections of the states", "program": "our DFT code", "known_error": "In our tests on 61 crystals, our DFT code and VASP agreed within 0.05 eV on a centre and 1 point on a share nine times in ten, but another choice of orbitals often changes a share by 10 to 60% of itself, and typically moves a centre by 0.1 eV, or by 0.3 for an early metal's d and 0.7 for a metal's p."}, "notes": ["Our DFT code projects the states on free atoms' orbitals, made orthogonal by Löwdin's method, and our own script averages over energy, so counts and shares are approximate.", "A shell's centre is the mean energy of the middle 80% of its filled states, over all its element's atoms, and its marks are the means around their 10% and 90% points. Its count includes its share of the bonds, so a formally empty shell has one too.", "Energies are from the Fermi level, and states are counted down to −12 eV, or −17 for Tb 5d, Ge 4s and Ge 4p. A shell may have gaps between its marks, so its centre is a mean and needn't be a level. Weight in a distant band can pull a mark far out, and the centre too.", "Densities of states are of both spins, and are converged to about 5%, except beside narrow peaks and in dips. Those at the Fermi level are averaged over about 0.1 eV, so beside a steep edge they take in its tail.", "The rest of the states lies in shells that aren't named, such as most elements' outer s, or in no orbital, as between the atoms. Most metals' empty p shells aren't projected on, so their neighbours' counts and shares take in part of that weight.", "The d shell of Tb is wide enough to take in part of the neighbours' states, so its weight in the filled states and at the Fermi level can be too high.", "The remaining notes are on the crystal's structure and ground state.", "Tb is calculated as trivalent, with its 4f electrons held in the core, so their moment and levels are left out. Its PAW file is pslibrary's, regenerated with an added f projector that was set by agreement with VASP."], "values": {"filled_shells": {"Tb 5d": {"electrons_per_atom": 2.3, "centre_eV": -2.92, "lower_mark_eV": -8.7, "upper_mark_eV": -0.5}, "Ni 3d": {"electrons_per_atom": 8.9, "centre_eV": -2.58, "lower_mark_eV": -4.0, "upper_mark_eV": -1.2}, "Ge 4s": {"electrons_per_atom": 1.4, "centre_eV": -9.18, "lower_mark_eV": -11.7, "upper_mark_eV": -4.5}, "Ge 4p": {"electrons_per_atom": 2.8, "centre_eV": -3.73, "lower_mark_eV": -8.4, "upper_mark_eV": -1.1}}, "states_at_the_fermi_level_per_eV_per_atom": 0.25, "mean_states_per_eV_per_atom_in_ranges_from_the_fermi_level": {"−1.5 to 0 eV": 0.46, "−0.3 to 0 eV": 0.25, "0 to 0.3 eV": 0.22, "0 to 1.5 eV": 0.27}, "shares_at_the_fermi_level_percent": {"Ge 4p": 35, "Tb 5d": 33, "Ni 3d": 23, "Ge 4s": 5, "the rest": 4}, "states_at_the_fermi_level_per_eV_per_atom_of_its_element": {"Tb 5d": 0.42, "Ni 3d": 0.29, "Ge 4s": 0.02, "Ge 4p": 0.14}}, "structure": {"cell": {"a": 4.074, "b": 21.484, "c": 4.08}, "sites": [["Tb", "4i", 0, 0.1684, 0], ["Ni", "4j", 0, 0.39, 0.5], ["Ge", "4i", 0, 0.4428, 0], ["Ge", "4j", 0, 0.0574, 0.5], ["Ge", "4j", 0, 0.2836, 0.5]], "relaxed_in": "r²SCAN", "starting_structure": "a calculated one from the Materials Project"}, "ground_state": {"method": "r²SCAN", "program": "our DFT code", "energy_above_hull_meV_per_atom": 0, "magnetic_order_without_4f_moments": "none"}, "notes_on_the_results": {"notes": ["Within 1.5 eV of the Fermi level the density of states, per eV and atom and averaged over about 0.1 eV, is highest (0.73) at the lower end of that range. Within 1.5 eV of the Fermi level it is lowest (0.21) at +0.65 eV."]}, "run_times": {"this_property": ["Our DFT code, r²SCAN single point with density of states (10 atoms, 9×9×9 k-mesh, 16×16×16 k-mesh for the density of states): 68 s on 16 vCPUs (AMD EPYC)."]}}